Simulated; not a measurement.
{"series": "ZrO2 with 2n Sc on cation sites and n anion vacancies, in a cell of 32 formula units, as a (111) film at -2% strain", "what_changes": "the number n", "about": "These values are gathered from the members' own records, and the series may have further members that aren't given here. A pair of members is compared in the methods that have both. The methods disagree on it if two put it in opposite orders, each by more than any stated margin, and it's otherwise too close to tell if one is within that margin. Signs are counted likewise. A percentage is null where the mean size is within the margin. Agreement between methods doesn't show that they're right.", "quantities": [{"quantity": "the tetragonal (P4₂/nmc) phase's energy over that of the polar phase in the film's named orientation, in meV per formula unit"}, {"quantity": "the best-oriented polar phase's energy over that of the polar phase in the film's named orientation, in meV per formula unit"}, {"quantity": "the polar phase's gap, in eV", "methods_and_checks": ["DFT, from structures that the learned potential PET-MAD proposed. Each semilocal functional has its own relaxations, and any other method is a single point on those of r²SCAN+rVV10. A film is a bulk cell, strained from its own composition's stress-free polar phase. The gap counts a defect's level. The nearest checks against measurements follow. The HSE06 gap, against a film of Hf0.5Zr0.5O2: 6% too high on 1 value (mark 10%). This met our marks."], "agreement": {"margin": 0.03, "all methods": {"on_each_pair's_order": {"agree": 1, "disagree": 0}}, "r²SCAN against r²SCAN+rVV10": {"on_each_pair's_order": {"agree": 1, "disagree": 0}, "mean_difference": 0.03, "mean_absolute_difference_as_percent_of_the_mean_size": 1.0}, "PBEsol against r²SCAN+rVV10": {"on_each_pair's_order": {"agree": 1, "disagree": 0}, "mean_difference": -0.47, "mean_absolute_difference_as_percent_of_the_mean_size": 11.4}, "LDA against r²SCAN+rVV10": {"on_each_pair's_order": {"agree": 1, "disagree": 0}, "mean_difference": -0.47, "mean_absolute_difference_as_percent_of_the_mean_size": 11.4}, "HSE06 against r²SCAN+rVV10": {"on_each_pair's_order": {"agree": 1, "disagree": 0}, "mean_difference": 1.12, "mean_absolute_difference_as_percent_of_the_mean_size": 27.4}}}, {"quantity": "the barrier to uniform reversal by the tetragonal structure, in meV per formula unit"}, {"quantity": "the barrier to uniform reversal across the cation planes, in meV per formula unit"}, {"quantity": "the barrier on the lowest free path found, in meV per formula unit"}, {"quantity": "the polarisation that reverses by the tetragonal structure, in μC/cm²", "methods_and_checks": ["DFT, from structures that the learned potential PET-MAD proposed. Each semilocal functional has its own relaxations, and any other method is a single point on those of r²SCAN+rVV10. A film is a bulk cell, strained from its own composition's stress-free polar phase. The nearest checks against measurements follow, for r²SCAN+rVV10. The polarisation by the tetragonal route, against spontaneous ones inferred from Y-doped HfO2 films: 12% off on 3 values (mark 20%). This met our marks. That polarisation, against √3 times the remanent one of (111) HfO2 films with Ce, Y or Zr: 2.1 times as large on 5 values (mark 20%); the changes are 46% off; 2 of 2 go the right way. This missed our marks. A remanent value counts only the part of a film that is polar and switches."], "agreement": {"margin": 0.3, "all methods": {"on_each_pair's_order": {"agree": 1, "disagree": 0}}, "r²SCAN against r²SCAN+rVV10": {"on_each_pair's_order": {"agree": 1, "disagree": 0}, "mean_difference": -1.85, "mean_absolute_difference_as_percent_of_the_mean_size": 3.3}, "PBEsol against r²SCAN+rVV10": {"on_each_pair's_order": {"agree": 1, "disagree": 0}, "mean_difference": 0.5, "mean_absolute_difference_as_percent_of_the_mean_size": 0.9}, "LDA against r²SCAN+rVV10": {"on_each_pair's_order": {"agree": 1, "disagree": 0}, "mean_difference": 2.05, "mean_absolute_difference_as_percent_of_the_mean_size": 3.7}}}, {"quantity": "the polarisation that reverses across the cation planes, in μC/cm²", "methods_and_checks": ["DFT, from structures that the learned potential PET-MAD proposed. Each semilocal functional has its own relaxations, and any other method is a single point on those of r²SCAN+rVV10. A film is a bulk cell, strained from its own composition's stress-free polar phase. The nearest checks against measurements follow, for r²SCAN+rVV10. The polarisation by the tetragonal route, against spontaneous ones inferred from Y-doped HfO2 films: 12% off on 3 values (mark 20%). This met our marks. That polarisation, against √3 times the remanent one of (111) HfO2 films with Ce, Y or Zr: 2.1 times as large on 5 values (mark 20%); the changes are 46% off; 2 of 2 go the right way. This missed our marks. A remanent value counts only the part of a film that is polar and switches."], "agreement": {"margin": 0.3, "all methods": {"on_each_pair's_order": {"agree": 1, "disagree": 0}}, "r²SCAN against r²SCAN+rVV10": {"on_each_pair's_order": {"agree": 1, "disagree": 0}, "mean_difference": 1.25, "mean_absolute_difference_as_percent_of_the_mean_size": 1.9}, "PBEsol against r²SCAN+rVV10": {"on_each_pair's_order": {"agree": 1, "disagree": 0}, "mean_difference": 0.0, "mean_absolute_difference_as_percent_of_the_mean_size": 0.0}, "LDA against r²SCAN+rVV10": {"on_each_pair's_order": {"agree": 1, "disagree": 0}, "mean_difference": 0.5, "mean_absolute_difference_as_percent_of_the_mean_size": 0.8}}}]}